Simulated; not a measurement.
{"formula": "Y2SeBr2", "space_group": "R-3m", "property": "Bader charges", "method": {"name": "r²SCAN+rVV10, with Bader's analysis of the density", "program": "our DFT code", "known_error": "In our tests on over 100 crystals, our DFT code's and VASP's mean charges of an element differed by 0.01 e in the median, and by about 0.3 e at most, in perchlorates, where our DFT code's match a calculation with all the electrons."}, "notes": ["A Bader charge is not an oxidation state: in a salt it's usually smaller, and in an alloy it also counts how the atoms share the space.", "Our own script averages the atoms' charges, and gives any maximum of the density on a bond between two like atoms of a non-metal or metalloid to those atoms.", "Electrons between the atoms, as in an electride, count as an atom's unless the density has a maximum there."], "caution": "The crystal's structure or ground state is in some doubt; see the notes after the results.", "structure": {"cell": {"a": 4.044, "c": 29.082}, "sites": [["Y", "6c", 0, 0, 0.3859], ["Se", "3a", 0, 0, 0], ["Br", "6c", 0, 0, 0.2196]], "relaxed_in": "r²SCAN+rVV10", "starting_structure": "a calculated one from the Alexandria database"}, "values": {"mean_charges_e": {"Y": 1.7, "Se": -1.83, "Br": -0.79}, "mean_basin_volumes_Å3": {"Y": 16.2, "Se": 30.5, "Br": 37.1}}, "ground_state": {"method": "r²SCAN+rVV10", "program": "our DFT code", "energy_above_hull_meV_per_atom": 0, "magnetic_order": "none"}, "repeats": [{"of": "Bader's analysis", "report": ["The program critic2 divided VASP's r²SCAN+rVV10 density of our DFT code's structure among the atoms by Bader's method.", "Bader charges, in e, as each element's mean: Y +1.69, Se −1.82 and Br −0.78."]}], "notes_on_the_results": {"notes": ["The remaining notes are on the crystal's structure and ground state.", "The crystal's relaxation moved far from the starting structure.", "The crystal's relaxation began in space group C2/m with 5 atoms in the primitive cell, and ended within 0.03 Å of the higher symmetry of space group R-3m."]}, "run_times": {"this_property": ["Our DFT code, r²SCAN+rVV10 single point with Bader charges (5 atoms, 722 k-points): 34 s on 4 vCPUs (Intel Xeon)."]}}